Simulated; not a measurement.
{"formula": "MgZnSi2P4", "space_group": "I-4", "property": "surface energy and band edges", "of": {"face": "(1 0 1)", "terminations": ["half a plane of P, with Zn at 0.59 Å beneath it as cut", "half a plane of P, with Mg at 0.63 Å beneath it as cut"]}, "method": {"name": "r²SCAN on a slab, with HSE06 for the band edges that are marked so", "program": "dft", "known_error": "In our tests on ten faces, ionisation energies were on average 0.4 eV off in HSE06 and 0.8 in r²SCAN, and up to 1.1 and 1.7 too low (MgO), and seven faces' affinities 0.3 and 0.4 eV off on average, and up to 0.9 and 1.2; the surface energy is untested."}, "notes": ["The band edges given are the crystal's own.", "Broken Si–P bonds may be left dangling, and a face that rebonds can have a far lower energy and other band edges.", "The surface stress is rough: in our test on one face of a metal, it went from 0.8 to 1.9 N/m with the mesh and the thickness.", "The cut leaves half of one plane on each side, and a face that ends in a whole plane can have very different values.", "The slab's two sides differ, so its energy and stress are their means, and any pair of numbers is in the order of the terminations.", "The slab is bare and stoichiometric. A learned potential (PET-OMat) chose its cut and starting positions, from which r²SCAN relaxed it, with its middle held. A reconstruction may have been missed.", "The remaining notes are on the crystal's structure and ground state.", "The gap in r²SCAN is typically 20 to 30% too narrow, by our tests."], "caution": "Some of these results are doubtful; see the notes after them.", "values": {"mean_surface_energy_J_per_m2": 1.17, "ionisation_energy_eV": [6.06, 4.96], "electron_affinity_eV": [4.45, 3.36], "ionisation_energy_hse06_eV": [6.41, 5.23], "electron_affinity_hse06_eV": [4.39, 3.21], "work_function_eV": [4.92, 3.83], "mean_tensile_surface_stress_averaged_over_directions_N_per_m": 1.5, "outer_atoms_move_out_from_slab_middle_A": [{"P": 0.08}, {"P": -0.3}]}, "structure": {"cell": {"a": 5.525, "c": 10.435}, "sites": [["Mg", "2a", 0, 0, 0], ["Zn", "2c", 0, 0.5, 0.25], ["Si", "2b", 0, 0, 0.5], ["Si", "2d", 0, 0.5, 0.75], ["P", "8g", 0.2201, 0.2413, 0.6289]], "relaxed_in": "r²SCAN", "starting_structure": "a calculated one from the Open Quantum Materials Database", "slab": {"atoms": 80, "thickness_A": 24.4, "surface_cell": {"a": 6.52, "b": 10.17, "gamma": 100.4}}}, "ground_state": {"method": "r²SCAN", "program": "dft", "energy_above_hull_meV_per_atom": 16, "magnetic_order": "none"}, "notes_on_the_results": {"notes": ["Relaxing forms new P–P bonds of 2.30 Å.", "It moves P atoms by up to 1.1 Å, so the values are of a face that has rearranged, and may no longer end as it was cut.", "The slab has next to no gap, because its faces have states of their own or charge passes between them. Moments or a larger reconstruction could open a gap and lower the energy.", "HSE06 was run on a mesh that is coarse for a slab with no gap, so its band edges are less sure.", "The cut breaks 4.6 Mg–P (2.50 Å), 4.6 Zn–P (2.40 Å) and 3.1 Si–P (2.25 to 2.26 Å) bonds per nm², for the two new faces together.", "Another cut of this face gives 1.2 J/m², as the mean of its two sides.", "Another cut of this face, which the learned potential puts about as low or lower, wasn't calculated to the end or failed a check."]}, "run_times": {"this_property": ["The learned potential PET-OMat, first guess at the structure, which DFT may not use (8 atoms): 7 s on 4 vCPUs (AMD EPYC).", "The learned potential PET-OMat, screening and relaxations of candidate slabs, 3 runs (at most 128 atoms): from 67 s (1 face) to 8.3 min (14 faces) on 16 vCPUs, summing to 11 min.", "r²SCAN single point, 31 runs: from 9 s (24 atoms, 16 k-points, cell with vacuum) to 4.4 min (80 atoms, 54 k-points, cell with vacuum) on 16 vCPUs, summing to 39 min.", "r²SCAN single point, 4 runs: from 11 s (8 atoms, 112 k-points) to 18 s (16 atoms, 40 k-points) on 4 vCPUs, summing to 64 s.", "r²SCAN relaxation in a fixed cell (24 atoms, 9 k-points, cell with vacuum, 6 steps): 39 s on 4 vCPUs (AMD EPYC).", "r²SCAN relaxation in a fixed cell, 11 runs (cell with vacuum): from 30 s (40 atoms, 9 k-points, 5 steps) to 4.7 min (80 atoms, 24 k-points, 9 steps) on 16 vCPUs (AMD EPYC), summing to 15 min.", "r²SCAN single point with band energies, 4 runs (cell with vacuum): from 50 s (40 atoms, 16 k-points, bands at 20 k-points) to 5.1 min (80 atoms, 54 k-points, bands at 17 k-points) on 16 vCPUs (AMD EPYC), summing to 9.6 min.", "r²SCAN single point with band energies (8 atoms, 4×4×4 k-mesh, bands at 1 k-point): 6 s on 4 vCPUs (AMD EPYC).", "HSE06 single point with band energies (8 atoms, 4×4×4 k-mesh, bands at 1 k-point): 10 s on 16 vCPUs (AMD EPYC).", "HSE06 single point, 5 runs (cell with vacuum): from 98 s (24 atoms, 4 k-points) to 30 min (48 atoms, 8 k-points) on 16 vCPUs (AMD EPYC), summing to 98 min.", "Together these used 46 vCPU-hours.", "These runs were for 7 cuts of its faces together."]}}